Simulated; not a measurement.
{"fragment": "HCl", "formula": "HCl", "covered_by": "SiCl*, 4 in the cell, or 3.8 a nm²", "face": "δ-Ni₂Si(100)", "about": "Part of a network of reactions for the thermal atomic layer deposition of Ni2Si on itself. The slab was cut from the crystal at rev-vdW-DF2's lattice (a = 5.016, b = 3.715, c = 7.040 Å), and is 6.9 Å thick, with its lowest 44% of atoms held and Ni outermost. In rev-vdW-DF2 it had the lowest surface energy, by only 1 to 3%, of 57 endings of 9 low-index faces that aren't polar, each in its smallest cell, at chemical potentials midway between those of the film's equilibria with its two neighbouring solids. In rev-vdW-DF2's tests of this slab with Cl, CO and an adatom, a finer k-mesh than the energies' moved an energy of adsorption by up to 0.007 eV (0.5%), a wider cell (where the site was the same) by 0.009 eV (0.7%), and more held layers by 0.07 eV (5.0%), where the percentages are of those energies' mean size. The film is taken to be this form of the crystal, though it may grow in another, or be amorphous.", "method": "Plane-wave PAW DFT in our DFT code. rev-vdW-DF2 made the structures and vibrations, from starts that learned potentials proposed, and r²SCAN+rVV10, optB88-vdW and RPBE are single points on those structures. optB88-vdW is close kin to rev-vdW-DF2, so their agreement shows little. RPBE has no dispersion, so it binds large fragments too weakly, to the slab and to each other. A star marks what is adsorbed. Energies are electronic, with no zero-point energy unless they say so. PET-MAD ran with D3 dispersion. The slab is Ni48Si24, with its lowest 32 atoms held, in a cell of 1.05 nm² by 22.5 Å, with a dipole correction. Its k-mesh is 2×2 shifted for structures and 3×3 for energies, which are extrapolated from a Gaussian smearing of 0.2 eV. Each energy had a search for lower electronic states. rev-vdW-DF2's also tested for a magnet, and the other methods have spin only where it found one. In a bond or a structure the slab's atoms are marked (s) and the layer's (l), and z is from the slab's highest atom under the layer alone. Atoms count as bonded within 1.22 times the sum of their covalent radii plus 0.1 Å, and hollows of different stacking aren't told apart. Wavenumbers are with the slab held still, so by the reduced mass the stretch of a bond to one of its atoms is too low, by up to about half where that atom is much the lighter. The layer is held still too, so the stretch of a heavy atom's bond to one of its light atoms can be several times too low. The layer's copies are spectators, and whatever the equation names is added to them. Every structure has that same count, which stay whole on the slab but are arranged anew, and its energy is taken against the layer alone, as its own search arranged it, which needn't be the lowest way. What is added can squeeze the spectators into the rest of a small cell, which can cost more than on a wide face at this coverage. Only a metal atom that is added, bare or in a complex, may bond to spectators, and not if one of its ligands is their like. Any other bond to one counts as another species, and so as another step. Whether such a layer would form, or last at a process's temperature, isn't tested here.", "the_layer_alone_in_rev-vdW-DF2": {"copies_by_their_bonds": {"Si to 2 Ni": 2, "Si to 3 Ni": 1, "Si to 3 Ni and 1 Si": 1}, "contacts_of_bonding_length_between_copies": {"Si–Si": 3}}, "known_errors": ["Against 9 binding energies of H, O and small molecules on Ru, Rh and Ir, derived from measurements, the mean absolute error was 0.33 eV (29% of the mean size) in rev-vdW-DF2, 0.49 (43%) in r²SCAN+rVV10, 0.33 (29%) in optB88-vdW and 0.29 (25%) in RPBE. In rev-vdW-DF2, all of them were too strong. RPBE's error is mostly that of NH₃ and two alkanes, which it binds too weakly or not at all. In rev-vdW-DF2, 7 differences between them of over 0.2 eV (0.61 on average) were 25% off, and 100% had the right sign. So rev-vdW-DF2 missed our pass mark (0.2 eV and 25%, with differences under 50% off and 85% right in sign). Trends between faces are barely tested. No measured case had a halogen, a precursor or a large ligand, or was on Mo or a compound.", "That check is of clean faces. Among spectators only two values were checked, water's binding among O on Ru and CO's barrier to burning among O on Rh (with 0.44 of a layer, against the measured 0.5), and the mean absolute error was 0.18 eV (20% of the mean size) in rev-vdW-DF2, 0.33 (37%) in r²SCAN+rVV10, 0.18 (21%) in optB88-vdW and 0.27 (30%) in RPBE. These are too few for a pass.", "A lower arrangement may exist. A fragment that is no step's reactant has seldom had such a start.", "Of 161 random states and tops on covered faces, a search twice as long from another seed found one lower by over 0.1 eV for 29 (18%), by 1.12 eV at most, and only a higher one for 25. It found one for 1 of the 2 that had none.", "In 14 random cases with no spin in the narrower cells, VASP's r²SCAN+rVV10 gave the saddles' heights over their two ends within 0.008 eV of this program's on average (1.0% of their mean size), and 0.04 eV at worst."], "search": "The learned potential PET-MAD relaxed 64 starts, and then 32 changes to the lowest. Some were set aside, as it bonded to a spectator (3 starts); a spectator broke up (3 starts); it broke up (1 start). Another learned potential relaxed the lowest again. DFT relaxed 2 of the proposed structures.", "reaction": "HCl(g) → HCl*", "its_energy_eV": {"covered": {"rev-vdW-DF2": -0.72, "r²SCAN+rVV10": -0.83, "optB88-vdW": -0.73, "RPBE": -0.26, "range": "0.57 eV, 90% of their mean size (0.11 eV without RPBE)", "signs": "agree"}}, "in_rev-vdW-DF2": {"bonded": "Cl to 1 Ni", "bonds_to_the_slab_Å": {"Cl1–Ni(s)": [2.33]}, "own_bonds_Å": {"Cl1–H2": 1.32}, "bader_charge_e": 0.04, "bader_charges_e": {"Cl1": -0.29, "H2": 0.33}, "work_function_eV": {"the_layer_alone": 5.46, "with_it": 5.26}, "wavenumbers_cm-1": "49 85 168 347 595 2440", "to_the_nearest_spectators_Å": ["H2–Cl(l) 2.28", "H2–Cl(l) 4.43", "H2–Si(l) 4.61"], "structure_Å": "Cl1 0.00 0.00 2.28; H2 1.27 -0.30 2.52; Ni(s) -0.16 0.11 -0.04; Cl(l) 3.38 -0.88 3.18; Cl(l) 4.66 2.55 2.61; Si(l) 3.39 -4.11 1.02"}, "notes": ["So that value says nothing of the layer's effect, and isn't given."], "run_times": ["a search for a fragment's layers with the learned potential PET-MAD (100 atoms): 3,895 s on 16 vCPUs (AMD EPYC).", "anneals by molecular dynamics, and relaxations with a learned potential, and not DFT (80 atoms): 103 s on one shared H100.", "relaxations with a learned potential, and not DFT, 2 runs (80 to 82 atoms): 1 to 2 s each on one shared H100.", "rev-vdW-DF2 relaxation of a slab in our DFT code, 7 runs (80 to 82 atoms): 75 to 116 s each on 16 vCPUs (AMD EPYC, Intel Xeon).", "rev-vdW-DF2 single point on a slab in our DFT code, with a search for lower electronic states, 4 runs (80 to 82 atoms): 34 to 558 s each on 16 vCPUs (AMD EPYC, Intel Xeon).", "a search for a fragment's poses with the learned potential PET-MAD (74 atoms): 149 s on 16 vCPUs (AMD EPYC).", "a search for a fragment's poses among spectators with the learned potential PET-MAD (82 atoms): 236 s on 16 vCPUs (Intel Xeon).", "r²SCAN+rVV10 single point on a slab in our DFT code, with a search for lower electronic states, 2 runs (80 to 82 atoms): 213 to 313 s each on 16 vCPUs (Intel Xeon).", "optB88-vdW single point on a slab in our DFT code, with a search for lower electronic states, 2 runs (80 to 82 atoms): 44 to 127 s each on 16 vCPUs (AMD EPYC, Intel Xeon).", "RPBE single point on a slab in our DFT code, with a search for lower electronic states, 2 runs (80 to 82 atoms): 37 to 104 s each on 16 vCPUs (AMD EPYC, Intel Xeon).", "rev-vdW-DF2 force constants of an adsorbate by finite differences in our DFT code (82 atoms): 207 s on 16 vCPUs (AMD EPYC)."]}